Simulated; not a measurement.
{"formula": "Cs2RbInO3", "space_group": "C2/m", "property": "orbital make-up of the electronic states", "method": {"name": "r²SCAN+rVV10, with Löwdin's projections of the states", "program": "our DFT code", "known_error": "In our tests on 61 crystals, our DFT code and VASP agreed within 0.05 eV on a centre and 1 point on a share nine times in ten, but another choice of orbitals often changes a share by 10 to 60% of itself, and typically moves a centre by 0.1 eV, or by 0.3 for an early metal's d and 0.7 for a metal's p."}, "notes": ["Our DFT code projects the states on free atoms' orbitals, made orthogonal by Löwdin's method, and our own script averages over energy, so counts and shares are approximate.", "A shell's centre is the mean energy of the middle 80% of its filled states, over all its element's atoms, and its marks are the means around their 10% and 90% points. Its count includes its share of the bonds, so a formally empty shell has one too.", "What a shell has below the lowest energy that is counted, as in the 2s bands of N, O and F, is left out, so its count can be short.", "Energies are from the valence-band top, and states are counted down to −12 eV, or −17 for Cs 5p, Rb 4p and In 5s. A shell may have gaps between its marks, so its centre is a mean and needn't be a level. Weight in a distant band can pull a mark far out, and the centre too.", "The shares of the highest filled and the lowest empty state are means over any states that are degenerate with them. Those within 0.3 eV can differ, since a flatter band nearby can outweigh that state.", "The empty d shell of Cs isn't projected on, so the other atoms' shares take in part of that weight.", "These states are calculated without spin–orbit coupling, which would split Cs 5p, In 5p and Rb 4p.", "The remaining notes are on the crystal's structure and ground state.", "The gap in r²SCAN+rVV10 is typically 20 to 30% too narrow, by our tests."], "caution": "Some of these results are doubtful; see the notes after them.", "structure": {"cell": {"a": 7.573, "b": 12.217, "c": 7.274, "beta": 101.8}, "sites": [["Cs", "4g", 0, 0.195, 0], ["Cs", "4h", 0, 0.268, 0.5], ["Rb", "4i", 0.3687, 0, 0.1444], ["In", "4i", 0.1718, 0, 0.6534], ["O", "4i", 0.1111, 0, 0.3549], ["O", "8j", 0.1992, 0.3646, 0.2219]], "relaxed_in": "r²SCAN+rVV10", "starting_structure": "a calculated one, made by putting other elements into a structure from the Materials Project or the Crystallography Open Database and relaxing it with the learned potential PET-OMat"}, "values": {"filled_shells": {"Cs 5p": {"electrons_per_atom": 5.9, "centre_eV": -7.65, "lower_mark_eV": -8.3, "upper_mark_eV": -7.0}, "Rb 4p": {"electrons_per_atom": 5.9, "centre_eV": -10.36, "lower_mark_eV": -10.7, "upper_mark_eV": -9.7}, "In 5s": {"electrons_per_atom": 0.7, "centre_eV": -4.31, "lower_mark_eV": -13.0, "upper_mark_eV": -3.2}, "In 5p": {"electrons_per_atom": 0.9, "centre_eV": -1.91, "lower_mark_eV": -5.7, "upper_mark_eV": -0.9}, "O 2p": {"electrons_per_atom": 5.2, "centre_eV": -0.87, "lower_mark_eV": -2.8, "upper_mark_eV": -0.2}}, "shares_within_0.3_eV_of_the_valence_band_top_percent": {"O 2p": 93, "the rest": 7}, "shares_within_0.3_eV_of_the_conduction_band_bottom_percent": {"O 2p": 16, "In 5s": 9, "In 5p": 1, "the rest": 74}, "shares_of_the_highest_filled_state_percent": {"O 2p": 94, "the rest": 6}, "shares_of_the_lowest_empty_state_percent": {"O 2p": 13, "In 5s": 8, "In 5p": 1, "the rest": 78}}, "ground_state": {"method": "r²SCAN+rVV10", "program": "our DFT code", "energy_above_hull_meV_per_atom": 2, "magnetic_order": "none"}, "notes_on_the_results": {"notes": ["The highest energy at which Cs 5p holds most of the states is −6.83 eV, and the next band begins 2.80 eV above that. The highest energy at which Rb 4p holds most of the states is −9.68 eV, and the next band begins 1.20 eV above that.", "The rest of the states lies in shells that aren't named, such as most elements' outer s, or in no orbital, as between the atoms. At the conduction-band bottom it is so large that the named shells are a poor description. Most metals' empty p shells aren't projected on, so their neighbours' counts and shares take in part of that weight."]}, "run_times": {"this_property": ["Our DFT code, r²SCAN+rVV10 single point with density of states (14 atoms, 4×4×4 k-mesh, 648-point k-mesh for the density of states): 76 s on 16 vCPUs (Intel Xeon)."]}}